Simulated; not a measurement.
{"material": "Hf₂Si on O-terminated diamond(001)", "family": "contacts to diamond", "design": {"semiconductor": "diamond", "face": "(001)", "contact": "Hf2Si", "termination": "O"}, "name": "Hf₂Si on O-terminated diamond(001)", "semiconductor": "diamond", "semiconductor_face": "(001)", "contact": "Hf2Si", "contact_structure": "CuAl₂ type", "contact_space_group": "I4/mcm", "spin": "none, so any magnetic order is left out", "terminating_element": "O", "segregated_element": null, "method": "Periodic cells of alternating semiconductor and contact, each with two interfaces and its own orientation of the contact, which takes the strain. The learned potential PET-MAD chose each cell's endings and arrangement. Our DFT code then relaxed all but the semiconductor's middle in r²SCAN (PAW, 480 eV). A barrier joins r²SCAN's Fermi level to the bulk's HSE06 band edges through the electrostatic potential in that middle, with spin–orbit coupling in the valence edge. It and the interface energy are means of the cell's two interfaces. The interface energy is against the bulk semiconductor and the strained contact, whose strain energy is the learned potential's, at the chemical potentials given, which are in the middle of any range that is left free, and against the pure element for any added atoms. That with no reservoir has each cell at the potentials that favour it least, of those that the two crystals allow. A relaxation has settled once its forces are under 0.12 eV/Å and the next step promises under 0.03 eV, or once they are under 0.35 eV/Å and two steps have gained under 0.03 eV.", "check_against_measurements": {"summary": "This method failed its comparison with measurements on such contacts. Against published hole barriers of 38 contacts on bare or terminated diamond, it was 0.62 eV off (root mean square), and 0.31 eV too high on average. The difference between two contacts or terminations was 0.66 eV off, which ties with the 0.67 eV of predicting none. Compounds and interface energies are unchecked. That comparison came before terminated faces were made to keep their order, and a rerun of most of those cases was no better. The calculated gap is 5.30 eV, against a measured 5.47 (as quoted by Baumann and Nemanich, Journal of Applied Physics 83, 2072, 1998). So these values are this method's, and aren't known to be a real contact's.", "properties": {}}, "notes": ["the interface energy includes the added atoms' binding, against their own gas or crystal, so it can be negative", "every interface is clean and at 0 K; the search lets the outer 3 to 4 Å of each crystal mix, which for a reactive metal can take up most or all of the contact, as that may be only 11 Å thick", "the search is short and can miss the lowest arrangement, and the barriers have no image lowering or band bending", "the k-mesh is shifted to leave out the zone's centre, so states at a band's very edge aren't sampled; a negative barrier means that the Fermi level lies in the band, and its size is rough", "VASP supplied the band edges' small steps from the k-mesh to the true extrema, and the spin–orbit shift", "each face has one terminating atom for each of its outer atoms, and the search favoured arrangements that keep that layer on it under the contact"], "electron_barrier_eV": 2.98, "hole_barrier_eV": 2.32, "hse06_band_gap_eV": 5.3, "interface_energy_J_per_m2": -3.83, "interface_energy_with_no_reservoir_J_per_m2": -3.83, "values_are": "means over the cells", "cells_without_a_result": 0, "barrier_standard_error_eV": 0.37, "barrier_standard_error_is": "from the 0.52 eV by which such a contact's cells usually scatter", "chemical_potentials_against_the_elements_eV": {"C": 0.0, "Hf": -0.59, "Si": -1.18}, "cells": [{"contact_face": "(310)", "contact_strains_percent": [-2.6, -2.9], "area_angstrom2": 50.7, "formula": "C136Hf24O16Si12", "electron_barrier_eV": 3.13, "hole_barrier_eV": 2.16, "interface_energy_J_per_m2": -3.8, "rough_electron_barriers_at_the_semiconductors_upper_and_lower_faces_from_the_field_in_its_middle_eV": [3.47, 2.8], "k_mesh": [6, 4, 1], "largest_force_eV_per_angstrom": 0.33, "relaxation_settled": true, "thickest_mixed_layer_angstrom": 0.0, "contact_atoms": 36, "contact_atoms_over_3.6_angstrom_from_the_semiconductors": 24, "structure_from_the_learned_potential": {"lattice_angstrom": [[-5.035, 0.0, 0.0], [-2.518, -10.071, 0.0], [-2.513, -1.848, 30.397]], "species": ["Hf", "Hf", "Hf", "Si", "Si", "Hf", "Si", "Si", "Hf", "Hf", "Hf", "Hf", "O", "O", "O", "O", "O", "O", "O", "O", "C", "C", "C", "C", "C", "C", "C", "C", "C", "C", "C", "C", "C", "C", "C", "C", "C", "C", "C", "C", "C", "C", "C", "C", "C", "C", "C", "C", "C", "C", "C", "C", "C", "C", "C", "C", "C", "C", "C", "C", "C", "C", "C", "C", "C", "C", "C", "C", "C", "C", "C", "C", "C", "C", "C", "C", "C", "C", "C", "C", "C", "C", "C", "C", "C", "C", "C", "C", "C", "C", "C", "C", "C", "C", "C", "C", "C", "C", "C", "C", "C", "C", "C", "C", "C", "C", "C", "C", "C", "C", "C", "C", "C", "C", "C", "C", "C", "C", "C", "C", "C", "C", "C", "C", "C", "C", "C", "C", "C", "C", "C", "C", "C", "C", "C", "C", "C", "C", "C", "C", "C", "C", "C", "C", "C", "C", "C", "C", "C", "C", "C", "C", "C", "C", "C", "C", "O", "O", "O", "O", "O", "O", "O", "O", "Hf", "Hf", "Si", "Si", "Hf", "Hf", "Hf", "Hf", "Si", "Si", "Hf", "Hf", "Hf", "Hf", "Si", "Si", "Hf", "Hf", "Hf", "Hf", "Si", "Si", "Hf", "Hf"], "cartesian_positions_angstrom": [[-1.258, -2.544, -12.813], [-6.296, -5.92, -12.254], [-3.777, -0.619, -12.099], [-5.01, -8.313, -11.866], [-2.538, -8.315, -11.864], [-3.778, -4.124, -11.938], [-4.932, -2.277, -10.526], [-2.616, -2.277, -10.529], [-1.258, -0.115, -10.182], [-3.774, -6.422, -9.831], [-1.258, -4.333, -9.7], [-6.293, -8.697, -9.368], [-5.003, -10.06, -8.42], [-2.548, -10.059, -8.417], [-4.959, -5.065, -8.383], [-2.596, -5.057, -8.382], [-2.564, -7.494, -8.371], [-4.987, -7.494, -8.37], [-1.255, -2.595, -7.899], [-3.778, -2.481, -7.877], [-4.599, -10.068, -7.091], [-2.956, -10.067, -7.089], [-4.593, -5.039, -7.06], [-2.958, -5.036, -7.058], [-2.549, -2.526, -7.058], [-2.958, -7.54, -7.043], [-4.588, -7.542, -7.042], [-5.017, -2.529, -7.056], [-4.957, -8.814, -6.252], [-2.597, -8.811, -6.254], [-5.079, -1.253, -6.243], [-2.602, -6.288, -6.231], [-2.476, -1.252, -6.243], [-4.951, -6.291, -6.23], [-4.991, -3.788, -6.224], [-2.562, -3.786, -6.225], [-6.295, -6.296, -5.42], [-6.296, -8.806, -5.423], [-3.778, -1.219, -5.381], [-1.26, -3.819, -5.374], [-1.26, -1.293, -5.306], [-3.776, -3.742, -5.288], [-3.776, -8.819, -5.276], [-3.775, -6.29, -5.252], [-6.294, -7.548, -4.499], [-6.294, -10.055, -4.483], [-6.293, -5.051, -4.477], [-1.259, -2.542, -4.451], [-3.775, -2.492, -4.445], [-1.259, -0.01, -4.423], [-3.777, -5.025, -4.414], [-3.776, -7.559, -4.406], [-5.036, -10.071, -3.561], [-5.036, -7.553, -3.561], [-5.036, -5.036, -3.561], [-2.518, -10.071, -3.561], [-2.518, -7.553, -3.561], [-2.518, -5.036, -3.561], [-2.518, -2.518, -3.561], [-5.036, -2.518, -3.561], [-5.036, -8.812, -2.67], [-5.036, -6.294, -2.67], [-5.036, -3.777, -2.67], [-2.518, -8.812, -2.67], [-2.518, -6.294, -2.67], [-2.518, -3.777, -2.67], [-2.518, -1.259, -2.67], [-5.036, -1.259, -2.67], [-1.259, -1.259, -1.78], [-3.777, -8.812, -1.78], [-3.777, -6.294, -1.78], [-3.777, -1.259, -1.78], [-6.294, -8.812, -1.78], [-6.294, -6.294, -1.78], [-1.259, -3.777, -1.78], [-3.777, -3.777, -1.78], [-3.777, -10.071, -0.89], [-3.777, -7.553, -0.89], [-3.777, -5.036, -0.89], [-3.777, 0.0, -0.89], [-6.294, -7.553, -0.89], [-6.294, -5.036, -0.89], [-1.259, -2.518, -0.89], [-3.777, -2.518, -0.89], [-5.036, -2.518, 0.0], [-2.518, -10.071, 0.0], [-2.518, -7.553, 0.0], [-2.518, -2.518, 0.0], [-5.036, -10.071, 0.0], [-5.036, -7.553, 0.0], [-5.036, -5.036, 0.0], [-2.518, -5.036, 0.0], [-5.036, -1.259, 0.89], [-2.518, -8.812, 0.89], [-2.518, -6.294, 0.89], [-2.518, -1.259, 0.89], [-5.036, -8.812, 0.89], [-5.036, -6.294, 0.89], [-5.036, -3.777, 0.89], [-2.518, -3.777, 0.89], [-3.777, -3.777, 1.78], [-3.777, -1.259, 1.78], [-6.294, -8.812, 1.78], [-1.259, -3.777, 1.78], [-1.259, -1.259, 1.78], [-3.777, -8.812, 1.78], [-3.777, -6.294, 1.78], [-6.294, -6.294, 1.78], [-3.777, -2.518, 2.67], [-6.294, -10.071, 2.67], [-6.294, -7.553, 2.67], [-1.259, -2.518, 2.67], [-3.777, -10.071, 2.67], [-3.777, -7.553, 2.67], [-3.777, -5.036, 2.67], [-1.259, -5.036, 2.67], [-2.518, -5.036, 3.561], [-2.518, -2.518, 3.561], [-5.036, -10.071, 3.561], [-5.036, -5.036, 3.561], [-5.036, -2.518, 3.561], [-2.518, -10.071, 3.561], [-2.518, -7.553, 3.561], [-5.036, -7.553, 3.561], [-2.519, -1.251, 4.409], [-2.517, -6.289, 4.402], [-5.036, -6.288, 4.404], [-5.035, -1.251, 4.411], [-2.519, -3.786, 4.49], [-5.035, -3.786, 4.488], [-5.029, -8.823, 4.506], [-2.518, -8.821, 4.502], [-6.295, -6.288, 5.248], [-3.776, -6.284, 5.258], [-1.26, -1.262, 5.267], [-3.778, -1.256, 5.272], [-1.257, -3.782, 5.41], [-3.777, -3.786, 5.414], [-3.772, -8.819, 5.438], [-6.294, -8.821, 5.432], [-3.778, -2.454, 6.207], [-1.26, -2.451, 6.21], [-6.292, -7.463, 6.2], [-3.772, -7.466, 6.217], [-6.294, -5.114, 6.244], [-3.779, -5.111, 6.27], [-1.26, -0.101, 6.292], [-3.78, -0.09, 6.302], [-5.037, -7.12, 7.009], [-2.527, -2.144, 7.022], [-2.509, -7.123, 7.013], [-5.027, -2.141, 7.02], [-5.044, -5.49, 7.058], [-2.509, -5.49, 7.057], [-5.033, -0.487, 7.1], [-2.524, -0.486, 7.1], [-5.074, -7.61, 8.288], [-2.53, -2.661, 8.301], [-5.018, -2.66, 8.294], [-2.464, -7.615, 8.29], [-5.07, -5.222, 8.432], [-2.472, -5.218, 8.431], [-5.06, -0.163, 8.502], [-2.481, -0.166, 8.503], [-3.772, -8.632, 9.449], [-1.25, -1.686, 9.608], [-2.593, -4.08, 9.706], [-4.95, -4.091, 9.716], [-6.289, -6.627, 9.801], [-6.293, -10.05, 10.301], [-3.774, -2.431, 11.646], [-3.774, -5.794, 11.677], [-2.496, -8.177, 11.837], [-5.049, -8.177, 11.838], [-1.257, -3.903, 12.089], [-1.255, -0.505, 12.223], [-6.292, -6.437, 13.581], [-6.291, -9.785, 13.784], [-5.045, -2.132, 14.032], [-2.503, -2.132, 14.032], [-3.774, -4.562, 14.241], [-3.773, -7.956, 14.339], [-1.256, -0.366, 15.862], [-1.255, -3.792, 15.764], [-2.519, -6.241, 16.063], [-5.026, -6.24, 16.063], [-6.29, -8.615, 16.516], [-3.774, -1.779, 16.511]]}, "structure_relaxed_in_r2scan": {"lattice_angstrom": [[-5.035, 0.0, 0.0], [-2.518, -10.071, 0.0], [-2.517, -2.143, 30.529]], "species": ["Hf", "Hf", "Hf", "Si", "Si", "Hf", "Si", "Si", "Hf", "Hf", "Hf", "Hf", "O", "O", "O", "O", "O", "O", "O", "O", "C", "C", "C", "C", "C", "C", "C", "C", "C", "C", "C", "C", "C", "C", "C", "C", "C", "C", "C", "C", "C", "C", "C", "C", "C", "C", "C", "C", "C", "C", "C", "C", "C", "C", "C", "C", "C", "C", "C", "C", "C", "C", "C", "C", "C", "C", "C", "C", "C", "C", "C", "C", "C", "C", "C", "C", "C", "C", "C", "C", "C", "C", "C", "C", "C", "C", "C", "C", "C", "C", "C", "C", "C", "C", "C", "C", "C", "C", "C", "C", "C", "C", "C", "C", "C", "C", "C", "C", "C", "C", "C", "C", "C", "C", "C", "C", "C", "C", "C", "C", "C", "C", "C", "C", "C", "C", "C", "C", "C", "C", "C", "C", "C", "C", "C", "C", "C", "C", "C", "C", "C", "C", "C", "C", "C", "C", "C", "C", "C", "C", "C", "C", "C", "C", "C", "C", "O", "O", "O", "O", "O", "O", "O", "O", "Hf", "Hf", "Si", "Si", "Hf", "Hf", "Hf", "Hf", "Si", "Si", "Hf", "Hf", "Hf", "Hf", "Si", "Si", "Hf", "Hf", "Hf", "Hf", "Si", "Si", "Hf", "Hf"], "cartesian_positions_angstrom": [[-1.259, -2.583, -12.898], [-6.293, -5.934, -12.282], [-3.775, -0.644, -12.136], [-5.005, -8.336, -11.95], [-2.549, -8.339, -11.956], [-3.779, -4.14, -11.993], [-4.96, -2.297, -10.596], [-2.595, -2.299, -10.596], [-1.26, -0.126, -10.206], [-3.778, -6.475, -9.946], [-1.257, -4.35, -9.714], [-6.295, -8.699, -9.392], [-5.011, -10.062, -8.416], [-2.542, -10.065, -8.42], [-4.958, -5.06, -8.381], [-2.592, -5.06, -8.383], [-2.57, -7.508, -8.381], [-4.988, -7.506, -8.385], [-1.258, -2.603, -7.907], [-3.774, -2.472, -7.874], [-4.594, -10.068, -7.098], [-2.955, -10.07, -7.101], [-4.594, -5.035, -7.074], [-2.951, -5.037, -7.076], [-2.539, -2.521, -7.058], [-2.967, -7.545, -7.061], [-4.597, -7.549, -7.066], [-5.01, -2.522, -7.061], [-4.956, -8.814, -6.257], [-2.6, -8.815, -6.258], [-5.079, -1.249, -6.242], [-2.596, -6.294, -6.243], [-2.473, -1.247, -6.239], [-4.954, -6.295, -6.246], [-4.988, -3.783, -6.228], [-2.562, -3.785, -6.23], [-6.292, -6.292, -5.429], [-6.295, -8.808, -5.432], [-3.777, -1.225, -5.381], [-1.258, -3.814, -5.376], [-1.256, -1.297, -5.299], [-3.774, -3.747, -5.287], [-3.778, -8.818, -5.271], [-3.776, -6.29, -5.264], [-6.294, -7.548, -4.507], [-6.295, -10.056, -4.489], [-6.294, -5.051, -4.48], [-1.259, -2.548, -4.447], [-3.777, -2.495, -4.446], [-1.259, -0.013, -4.424], [-3.776, -5.027, -4.414], [-3.776, -7.552, -4.408], [-5.036, -10.071, -3.561], [-5.036, -7.553, -3.561], [-5.036, -5.036, -3.561], [-2.518, -10.071, -3.561], [-2.518, -7.553, -3.561], [-2.518, -5.036, -3.561], [-2.518, -2.518, -3.561], [-5.036, -2.518, -3.561], [-5.036, -8.812, -2.67], [-5.036, -6.294, -2.67], [-5.036, -3.777, -2.67], [-2.518, -8.812, -2.67], [-2.518, -6.294, -2.67], [-2.518, -3.777, -2.67], [-2.518, -1.259, -2.67], [-5.036, -1.259, -2.67], [-1.259, -1.259, -1.78], [-3.777, -8.812, -1.78], [-3.777, -6.294, -1.78], [-3.777, -1.259, -1.78], [-6.294, -8.812, -1.78], [-6.294, -6.294, -1.78], [-1.259, -3.777, -1.78], [-3.777, -3.777, -1.78], [-3.777, -10.071, -0.89], [-3.777, -7.553, -0.89], [-3.777, -5.036, -0.89], [-3.777, 0.0, -0.89], [-6.294, -7.553, -0.89], [-6.294, -5.036, -0.89], [-1.259, -2.518, -0.89], [-3.777, -2.518, -0.89], [-5.036, -2.518, 0.0], [-2.518, -10.071, 0.0], [-2.518, -7.553, 0.0], [-2.518, -2.518, 0.0], [-5.036, -10.071, 0.0], [-5.036, -7.553, 0.0], [-5.036, -5.036, 0.0], [-2.518, -5.036, 0.0], [-5.036, -1.259, 0.89], [-2.518, -8.812, 0.89], [-2.518, -6.294, 0.89], [-2.518, -1.259, 0.89], [-5.036, -8.812, 0.89], [-5.036, -6.294, 0.89], [-5.036, -3.777, 0.89], [-2.518, -3.777, 0.89], [-3.777, -3.777, 1.78], [-3.777, -1.259, 1.78], [-6.294, -8.812, 1.78], [-1.259, -3.777, 1.78], [-1.259, -1.259, 1.78], [-3.777, -8.812, 1.78], [-3.777, -6.294, 1.78], [-6.294, -6.294, 1.78], [-3.777, -2.518, 2.67], [-6.294, -10.071, 2.67], [-6.294, -7.553, 2.67], [-1.259, -2.518, 2.67], [-3.777, -10.071, 2.67], [-3.777, -7.553, 2.67], [-3.777, -5.036, 2.67], [-1.259, -5.036, 2.67], [-2.518, -5.036, 3.561], [-2.518, -2.518, 3.561], [-5.036, -10.071, 3.561], [-5.036, -5.036, 3.561], [-5.036, -2.518, 3.561], [-2.518, -10.071, 3.561], [-2.518, -7.553, 3.561], [-5.036, -7.553, 3.561], [-2.518, -1.254, 4.406], [-2.517, -6.29, 4.412], [-5.033, -6.29, 4.414], [-5.038, -1.254, 4.404], [-2.521, -3.786, 4.497], [-5.032, -3.785, 4.497], [-5.034, -8.823, 4.5], [-2.518, -8.823, 4.501], [-6.294, -6.293, 5.269], [-3.774, -6.295, 5.279], [-1.261, -1.264, 5.261], [-3.778, -1.257, 5.256], [-1.259, -3.793, 5.416], [-3.776, -3.787, 5.429], [-3.776, -8.829, 5.426], [-6.293, -8.814, 5.427], [-3.778, -2.448, 6.194], [-1.262, -2.458, 6.196], [-6.292, -7.481, 6.221], [-3.776, -7.492, 6.227], [-6.293, -5.123, 6.281], [-3.774, -5.12, 6.301], [-1.261, -0.098, 6.28], [-3.777, -0.086, 6.283], [-5.034, -7.155, 7.036], [-2.527, -2.139, 7.014], [-2.516, -7.15, 7.033], [-5.031, -2.137, 7.013], [-5.04, -5.51, 7.112], [-2.509, -5.506, 7.114], [-5.033, -0.486, 7.09], [-2.522, -0.488, 7.09], [-5.06, -7.673, 8.307], [-2.554, -2.671, 8.236], [-5.0, -2.673, 8.237], [-2.494, -7.671, 8.303], [-5.082, -5.263, 8.469], [-2.47, -5.265, 8.472], [-5.065, -0.199, 8.472], [-2.488, -0.2, 8.472], [-3.775, -8.778, 9.431], [-1.259, -2.11, 9.652], [-2.629, -4.508, 9.996], [-4.925, -4.509, 9.994], [-6.296, -6.879, 9.918], [-6.294, -10.298, 10.193], [-3.776, -2.701, 11.698], [-3.778, -6.145, 11.821], [-2.491, -8.515, 11.896], [-5.062, -8.517, 11.898], [-1.257, -4.232, 12.292], [-1.258, -0.836, 12.269], [-6.297, -6.806, 13.673], [-6.296, -10.11, 13.837], [-5.036, -2.444, 14.118], [-2.516, -2.443, 14.116], [-3.776, -4.897, 14.345], [-3.776, -8.29, 14.413], [-1.258, -0.682, 15.92], [-1.261, -4.116, 15.86], [-2.524, -6.582, 16.143], [-5.03, -6.58, 16.144], [-6.292, -8.93, 16.574], [-3.777, -2.099, 16.604]]}}, {"contact_face": "(101)", "contact_strains_percent": [-2.2, -5.3], "area_angstrom2": 50.7, "formula": "C144Hf28O16Si14", "electron_barrier_eV": 2.82, "hole_barrier_eV": 2.48, "interface_energy_J_per_m2": -3.86, "rough_electron_barriers_at_the_semiconductors_upper_and_lower_faces_from_the_field_in_its_middle_eV": [2.9, 2.74], "k_mesh": [6, 4, 1], "largest_force_eV_per_angstrom": 0.257, "relaxation_settled": true, "thickest_mixed_layer_angstrom": 0.0, "contact_atoms": 42, "contact_atoms_over_3.6_angstrom_from_the_semiconductors": 33, "structure_from_the_learned_potential": {"lattice_angstrom": [[-5.035, 0.0, 0.0], [-2.518, -10.071, 0.0], [-2.65, -1.742, 34.032]], "species": ["Hf", "Hf", "Si", "Si", "Hf", "Hf", "Si", "Si", "Hf", "Hf", "Hf", "Hf", "O", "O", "O", "O", "O", "O", "O", "O", "C", "C", "C", "C", "C", "C", "C", "C", "C", "C", "C", "C", "C", "C", "C", "C", "C", "C", "C", "C", "C", "C", "C", "C", "C", "C", "C", "C", "C", "C", "C", "C", "C", "C", "C", "C", "C", "C", "C", "C", "C", "C", "C", "C", "C", "C", "C", "C", "C", "C", "C", "C", "C", "C", "C", "C", "C", "C", "C", "C", "C", "C", "C", "C", "C", "C", "C", "C", "C", "C", "C", "C", "C", "C", "C", "C", "C", "C", "C", "C", "C", "C", "C", "C", "C", "C", "C", "C", "C", "C", "C", "C", "C", "C", "C", "C", "C", "C", "C", "C", "C", "C", "C", "C", "C", "C", "C", "C", "C", "C", "C", "C", "C", "C", "C", "C", "C", "C", "C", "C", "C", "C", "C", "C", "C", "C", "C", "C", "C", "C", "C", "C", "C", "C", "C", "C", "C", "C", "C", "C", "C", "C", "C", "C", "O", "O", "O", "O", "O", "O", "O", "O", "Hf", "Hf", "Hf", "Hf", "Si", "Si", "Hf", "Hf", "Hf", "Si", "Si", "Hf", "Hf", "Hf", "Si", "Si", "Hf", "Hf", "Hf", "Hf", "Si", "Si", "Hf", "Hf", "Hf", "Hf", "Si", "Si", "Hf", "Hf"], "cartesian_positions_angstrom": [[-4.97, -9.646, -12.551], [-3.667, -4.629, -12.453], [-3.747, -7.287, -12.39], [-2.226, -2.318, -12.273], [-4.772, -1.534, -12.153], [-6.222, -6.565, -11.94], [-2.466, -9.056, -11.51], [-3.505, -2.907, -10.335], [-1.127, -4.152, -9.912], [-1.337, -1.027, -9.812], [-3.657, -6.229, -9.668], [-6.252, -8.791, -9.268], [-4.912, -5.026, -8.447], [-4.903, -7.544, -8.429], [-2.472, -4.989, -8.398], [-0.044, -0.058, -8.392], [-2.49, -0.102, -8.361], [-2.508, -7.52, -8.358], [-0.923, -2.558, -8.147], [-3.673, -2.47, -7.809], [-5.034, -2.522, -7.136], [-4.588, -5.034, -7.096], [-2.917, -5.014, -7.082], [-4.57, -7.551, -7.073], [-0.434, -0.016, -7.057], [-2.949, -7.545, -7.04], [-2.074, -0.026, -7.037], [-2.705, -2.519, -6.925], [-4.948, -6.299, -6.261], [-4.999, -3.783, -6.266], [-4.95, -8.81, -6.262], [-2.591, -8.813, -6.245], [-2.588, -6.286, -6.244], [-5.086, -1.267, -6.244], [-2.542, -3.792, -6.223], [-2.468, -1.261, -6.202], [-6.292, -6.297, -5.426], [-6.288, -8.804, -5.425], [-1.252, -3.821, -5.375], [-3.798, -1.226, -5.36], [-3.793, -3.745, -5.291], [-1.253, -1.306, -5.292], [-3.77, -6.282, -5.276], [-3.777, -8.816, -5.27], [-6.288, -7.553, -4.498], [-6.294, -5.053, -4.477], [-6.296, -10.052, -4.48], [-3.782, -2.499, -4.441], [-1.253, -2.545, -4.448], [-3.776, -5.03, -4.419], [-1.256, -0.013, -4.422], [-3.776, -7.551, -4.413], [-5.036, -10.071, -3.561], [-5.036, -7.553, -3.561], [-5.036, -5.036, -3.561], [-2.518, -10.071, -3.561], [-2.518, -7.553, -3.561], [-2.518, -5.036, -3.561], [-2.518, -2.518, -3.561], [-5.036, -2.518, -3.561], [-5.036, -8.812, -2.67], [-5.036, -6.294, -2.67], [-5.036, -3.777, -2.67], [-2.518, -8.812, -2.67], [-2.518, -6.294, -2.67], [-2.518, -3.777, -2.67], [-2.518, -1.259, -2.67], [-5.036, -1.259, -2.67], [-1.259, -1.259, -1.78], [-3.777, -8.812, -1.78], [-3.777, -6.294, -1.78], [-3.777, -1.259, -1.78], [-6.294, -8.812, -1.78], [-6.294, -6.294, -1.78], [-1.259, -3.777, -1.78], [-3.777, -3.777, -1.78], [-3.777, -10.071, -0.89], [-3.777, -7.553, -0.89], [-3.777, -5.036, -0.89], [-3.777, 0.0, -0.89], [-6.294, -7.553, -0.89], [-6.294, -5.036, -0.89], [-1.259, -2.518, -0.89], [-3.777, -2.518, -0.89], [-5.036, -2.518, 0.0], [-2.518, -10.071, 0.0], [-2.518, -7.553, 0.0], [-2.518, -2.518, 0.0], [-5.036, -10.071, 0.0], [-5.036, -7.553, 0.0], [-5.036, -5.036, 0.0], [-2.518, -5.036, 0.0], [-5.036, -1.259, 0.89], [-2.518, -8.812, 0.89], [-2.518, -6.294, 0.89], [-2.518, -1.259, 0.89], [-5.036, -8.812, 0.89], [-5.036, -6.294, 0.89], [-5.036, -3.777, 0.89], [-2.518, -3.777, 0.89], [-3.777, -3.777, 1.78], [-3.777, -1.259, 1.78], [-6.294, -8.812, 1.78], [-1.259, -3.777, 1.78], [-1.259, -1.259, 1.78], [-3.777, -8.812, 1.78], [-3.777, -6.294, 1.78], [-6.294, -6.294, 1.78], [-3.777, -2.518, 2.67], [-6.294, -10.071, 2.67], [-6.294, -7.553, 2.67], [-1.259, -2.518, 2.67], [-3.777, -10.071, 2.67], [-3.777, -7.553, 2.67], [-3.777, -5.036, 2.67], [-1.259, -5.036, 2.67], [-2.518, -5.036, 3.561], [-2.518, -2.518, 3.561], [-5.036, -10.071, 3.561], [-5.036, -5.036, 3.561], [-5.036, -2.518, 3.561], [-2.518, -10.071, 3.561], [-2.518, -7.553, 3.561], [-5.036, -7.553, 3.561], [-5.032, -8.812, 4.442], [-2.516, -8.813, 4.445], [-5.026, -6.29, 4.451], [-2.528, -3.772, 4.456], [-2.514, -1.264, 4.447], [-2.522, -6.292, 4.45], [-5.036, -3.775, 4.453], [-5.035, -1.265, 4.448], [-1.264, -3.772, 5.306], [-6.294, -6.294, 5.306], [-1.258, -1.247, 5.314], [-6.289, -8.834, 5.328], [-3.776, -8.787, 5.332], [-3.775, -6.277, 5.371], [-3.775, -1.279, 5.358], [-3.787, -3.783, 5.392], [-6.275, -7.58, 6.17], [-1.268, -5.028, 6.164], [-3.783, -10.03, 6.18], [-1.27, -2.512, 6.172], [-3.769, -0.048, 6.248], [-3.775, -7.516, 6.258], [-3.783, -5.032, 6.32], [-3.79, -2.522, 6.316], [-0.064, -0.007, 7.109], [-2.489, -7.551, 7.106], [-2.477, -0.012, 7.118], [-5.066, -7.549, 7.123], [-2.45, -5.043, 7.145], [-5.125, -5.032, 7.14], [-2.454, -2.526, 7.149], [-5.129, -2.515, 7.161], [-2.318, -8.821, 7.803], [-5.484, -6.298, 7.938], [-2.084, -6.31, 7.934], [-2.108, -1.26, 7.954], [-5.487, -3.776, 7.976], [-2.096, -3.782, 7.972], [-0.459, -1.248, 7.977], [-5.062, -8.823, 7.985], [-6.379, -8.84, 8.698], [-4.129, -8.822, 8.993], [-2.551, -1.21, 9.269], [-5.124, -6.29, 9.271], [-2.458, -6.324, 9.274], [-5.121, -1.188, 9.307], [-2.523, -3.802, 9.309], [-5.088, -3.796, 9.321], [-3.807, -2.511, 10.346], [-3.8, -7.291, 10.396], [-1.281, -4.989, 10.631], [-1.359, -0.247, 10.786], [-6.468, -9.163, 11.411], [-5.196, -6.899, 12.525], [-1.421, -2.505, 12.945], [-2.701, -7.524, 13.143], [-3.907, -4.468, 13.247], [-0.069, -0.192, 13.297], [-1.4, -5.135, 13.423], [-5.116, -9.431, 13.724], [-3.88, -1.955, 15.038], [-5.17, -6.877, 15.184], [-2.67, -6.064, 15.444], [-1.366, -1.115, 15.399], [-1.255, -3.799, 15.769], [-2.55, -8.841, 15.795], [-3.928, -4.414, 17.209], [-5.186, -9.437, 17.156], [-3.835, -7.114, 17.56], [-2.56, -2.101, 17.476], [-6.362, -6.302, 17.903], [-5.086, -1.293, 17.851], [-1.249, -3.821, 19.244], [-2.564, -8.851, 19.222], [-5.093, -8.017, 19.648], [-3.789, -2.989, 19.58], [-3.678, -5.736, 19.979], [-2.458, -0.665, 19.839]]}, "structure_relaxed_in_r2scan": {"lattice_angstrom": [[-5.035, 0.0, 0.0], [-2.518, -10.071, 0.0], [-2.662, -1.814, 34.011]], "species": ["Hf", "Hf", "Si", "Si", "Hf", "Hf", "Si", "Si", "Hf", "Hf", "Hf", "Hf", "O", "O", "O", "O", "O", "O", "O", "O", "C", "C", "C", "C", "C", "C", "C", "C", "C", "C", "C", "C", "C", "C", "C", "C", "C", "C", "C", "C", "C", "C", "C", "C", "C", "C", "C", "C", "C", "C", "C", "C", "C", "C", "C", "C", "C", "C", "C", "C", "C", "C", "C", "C", "C", "C", "C", "C", "C", "C", "C", "C", "C", "C", "C", "C", "C", "C", "C", "C", "C", "C", "C", "C", "C", "C", "C", "C", "C", "C", "C", "C", "C", "C", "C", "C", "C", "C", "C", "C", "C", "C", "C", "C", "C", "C", "C", "C", "C", "C", "C", "C", "C", "C", "C", "C", "C", "C", "C", "C", "C", "C", "C", "C", "C", "C", "C", "C", "C", "C", "C", "C", "C", "C", "C", "C", "C", "C", "C", "C", "C", "C", "C", "C", "C", "C", "C", "C", "C", "C", "C", "C", "C", "C", "C", "C", "C", "C", "C", "C", "C", "C", "C", "C", "O", "O", "O", "O", "O", "O", "O", "O", "Hf", "Hf", "Hf", "Hf", "Si", "Si", "Hf", "Hf", "Hf", "Si", "Si", "Hf", "Hf", "Hf", "Si", "Si", "Hf", "Hf", "Hf", "Hf", "Si", "Si", "Hf", "Hf", "Hf", "Hf", "Si", "Si", "Hf", "Hf"], "cartesian_positions_angstrom": [[-4.946, -9.646, -12.632], [-3.646, -4.631, -12.506], [-3.736, -7.274, -12.41], [-2.21, -2.311, -12.287], [-4.738, -1.507, -12.139], [-6.212, -6.562, -11.943], [-2.456, -9.048, -11.515], [-3.502, -2.96, -10.363], [-1.082, -4.16, -9.929], [-1.329, -1.057, -9.799], [-3.636, -6.23, -9.714], [-6.249, -8.765, -9.279], [-4.91, -5.04, -8.439], [-4.888, -7.539, -8.41], [-2.478, -4.982, -8.39], [-0.046, -0.031, -8.393], [-2.508, -0.092, -8.36], [-2.498, -7.508, -8.342], [-0.877, -2.551, -8.206], [-3.686, -2.467, -7.836], [-4.998, -2.515, -7.177], [-4.578, -5.025, -7.106], [-2.912, -5.014, -7.085], [-4.561, -7.552, -7.066], [-0.44, -0.009, -7.064], [-2.936, -7.546, -7.035], [-2.08, -0.018, -7.045], [-2.671, -2.512, -6.967], [-4.942, -6.288, -6.265], [-4.996, -3.779, -6.278], [-4.953, -8.814, -6.251], [-2.59, -8.815, -6.241], [-2.581, -6.283, -6.238], [-5.079, -1.262, -6.254], [-2.555, -3.777, -6.228], [-2.474, -1.258, -6.21], [-6.284, -6.292, -5.43], [-6.291, -8.81, -5.419], [-1.256, -3.804, -5.393], [-3.786, -1.221, -5.365], [-3.789, -3.749, -5.299], [-1.255, -1.307, -5.299], [-3.771, -6.28, -5.27], [-3.773, -8.819, -5.266], [-6.29, -7.549, -4.501], [-6.288, -5.044, -4.488], [-6.299, -10.056, -4.477], [-3.782, -2.499, -4.446], [-1.253, -2.546, -4.449], [-3.783, -5.023, -4.419], [-1.256, -0.016, -4.422], [-3.776, -7.55, -4.412], [-5.036, -10.071, -3.561], [-5.036, -7.553, -3.561], [-5.036, -5.036, -3.561], [-2.518, -10.071, -3.561], [-2.518, -7.553, -3.561], [-2.518, -5.036, -3.561], [-2.518, -2.518, -3.561], [-5.036, -2.518, -3.561], [-5.036, -8.812, -2.67], [-5.036, -6.294, -2.67], [-5.036, -3.777, -2.67], [-2.518, -8.812, -2.67], [-2.518, -6.294, -2.67], [-2.518, -3.777, -2.67], [-2.518, -1.259, -2.67], [-5.036, -1.259, -2.67], [-1.259, -1.259, -1.78], [-3.777, -8.812, -1.78], [-3.777, -6.294, -1.78], [-3.777, -1.259, -1.78], [-6.294, -8.812, -1.78], [-6.294, -6.294, -1.78], [-1.259, -3.777, -1.78], [-3.777, -3.777, -1.78], [-3.777, -10.071, -0.89], [-3.777, -7.553, -0.89], [-3.777, -5.036, -0.89], [-3.777, 0.0, -0.89], [-6.294, -7.553, -0.89], [-6.294, -5.036, -0.89], [-1.259, -2.518, -0.89], [-3.777, -2.518, -0.89], [-5.036, -2.518, 0.0], [-2.518, -10.071, 0.0], [-2.518, -7.553, 0.0], [-2.518, -2.518, 0.0], [-5.036, -10.071, 0.0], [-5.036, -7.553, 0.0], [-5.036, -5.036, 0.0], [-2.518, -5.036, 0.0], [-5.036, -1.259, 0.89], [-2.518, -8.812, 0.89], [-2.518, -6.294, 0.89], [-2.518, -1.259, 0.89], [-5.036, -8.812, 0.89], [-5.036, -6.294, 0.89], [-5.036, -3.777, 0.89], [-2.518, -3.777, 0.89], [-3.777, -3.777, 1.78], [-3.777, -1.259, 1.78], [-6.294, -8.812, 1.78], [-1.259, -3.777, 1.78], [-1.259, -1.259, 1.78], [-3.777, -8.812, 1.78], [-3.777, -6.294, 1.78], [-6.294, -6.294, 1.78], [-3.777, -2.518, 2.67], [-6.294, -10.071, 2.67], [-6.294, -7.553, 2.67], [-1.259, -2.518, 2.67], [-3.777, -10.071, 2.67], [-3.777, -7.553, 2.67], [-3.777, -5.036, 2.67], [-1.259, -5.036, 2.67], [-2.518, -5.036, 3.561], [-2.518, -2.518, 3.561], [-5.036, -10.071, 3.561], [-5.036, -5.036, 3.561], [-5.036, -2.518, 3.561], [-2.518, -10.071, 3.561], [-2.518, -7.553, 3.561], [-5.036, -7.553, 3.561], [-5.034, -8.812, 4.444], [-2.518, -8.811, 4.448], [-5.026, -6.291, 4.45], [-2.529, -3.776, 4.454], [-2.521, -1.263, 4.448], [-2.521, -6.294, 4.455], [-5.028, -3.776, 4.454], [-5.034, -1.26, 4.452], [-1.262, -3.774, 5.298], [-6.285, -6.298, 5.309], [-1.264, -1.247, 5.316], [-6.29, -8.838, 5.33], [-3.781, -8.791, 5.338], [-3.779, -6.281, 5.38], [-3.775, -1.28, 5.365], [-3.78, -3.77, 5.398], [-6.279, -7.584, 6.173], [-1.261, -5.03, 6.16], [-3.784, -10.03, 6.194], [-1.264, -2.516, 6.164], [-3.775, -0.048, 6.253], [-3.772, -7.527, 6.272], [-3.781, -5.028, 6.32], [-3.785, -2.516, 6.324], [-0.052, -0.004, 7.112], [-2.472, -7.552, 7.11], [-2.487, -0.006, 7.136], [-5.069, -7.557, 7.143], [-2.446, -5.032, 7.139], [-5.119, -5.033, 7.142], [-2.448, -2.519, 7.14], [-5.125, -2.518, 7.153], [-2.368, -8.817, 7.851], [-5.482, -6.296, 7.947], [-2.082, -6.3, 7.943], [-2.103, -1.261, 7.954], [-5.484, -3.773, 7.976], [-2.094, -3.771, 7.97], [-0.455, -1.253, 7.965], [-5.097, -8.831, 8.046], [-6.384, -8.855, 8.718], [-4.204, -8.838, 9.1], [-2.543, -1.244, 9.26], [-5.132, -6.257, 9.273], [-2.446, -6.299, 9.273], [-5.102, -1.202, 9.28], [-2.521, -3.782, 9.29], [-5.092, -3.768, 9.307], [-3.813, -2.515, 10.412], [-3.807, -7.234, 10.398], [-1.296, -4.928, 10.681], [-1.341, -0.303, 10.76], [-6.454, -9.468, 11.408], [-5.144, -6.96, 12.557], [-1.442, -2.565, 12.966], [-2.633, -7.64, 13.11], [-3.868, -4.559, 13.234], [-0.034, -0.297, 13.348], [-1.373, -5.192, 13.446], [-5.064, -9.494, 13.723], [-3.849, -2.052, 15.035], [-5.132, -6.957, 15.188], [-2.626, -6.156, 15.413], [-1.332, -1.179, 15.413], [-1.23, -3.859, 15.782], [-2.531, -8.896, 15.794], [-3.888, -4.491, 17.188], [-5.155, -9.515, 17.156], [-3.819, -7.18, 17.55], [-2.543, -2.166, 17.475], [-6.341, -6.386, 17.895], [-5.065, -1.383, 17.865], [-1.242, -3.896, 19.228], [-2.57, -8.922, 19.206], [-5.094, -8.104, 19.631], [-3.771, -3.107, 19.567], [-3.667, -5.823, 19.97], [-2.477, -0.754, 19.834]]}}], "run_times": ["structure search with the learned potential PET-MAD, 4 runs (168 to 249 atoms): 826 to 2,353 s each on 16 vCPUs (AMD EPYC, Intel Xeon).", "r²SCAN relaxation in our DFT code, 2 runs (188 to 202 atoms): 537 to 672 s each on 16 vCPUs (AMD EPYC).", "r²SCAN single point in our DFT code, 2 runs (188 to 202 atoms): 809 to 2,160 s each on 16 vCPUs (AMD EPYC, Intel Xeon)."]}